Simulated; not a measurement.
{"formula": "Ba9In4H", "space_group": "I4/m", "property": "magnetic ground state among collinear orders", "method": {"name": "r²SCAN", "program": "dft", "known_error": "On metals with no moment on V to Ni or in an f shell in our tests, it told rightly whether a magnet has a net moment or is an antiferromagnet in 4 of 7, gave moments to 7 of 18 that have no magnetic order, and made weak magnets' moments several times too large. Its competing phases and elements may have used one too. Put on one zero, their energies agreed within 0.13 meV per atom in nine of ten, but about one magnetic run in fifty ended in another state."}, "notes": ["The moments are spins alone, and a site's is that within a sphere whose radius is about 0.4 of its atom's shortest bond."], "caution": "Some of these results are doubtful; see the notes after them.", "values": {"magnetic_order": "ferromagnetic", "kind_of_order_is_decided_in_this_method": false, "net_moment_μB_per_formula_unit": 0.42, "magnetisation_T": 0.008, "site_moments_μB": {"In": 0.06}, "spin_polarisation_at_fermi_level_percent": -6, "list_of_orders": [{"order": "parallel spins", "energy_meV_per_magnetic_atom": 0}, {"order": "no moments", "energy_meV_per_magnetic_atom": 1.2}]}, "structure": {"cell": {"a": 14.068, "c": 5.953}, "sites": [["Ba", "2a", 0, 0, 0], ["Ba", "8h", 0.1157, 0.3702, 0], ["Ba", "8h", 0.3172, 0.6079, 0], ["In", "8h", 0.0993, 0.7613, 0], ["H", "2b", 0, 0, 0.5]], "relaxed_in": "r²SCAN", "starting_structure": "a calculated one from the Materials Project"}, "ground_state": {"method": "r²SCAN", "program": "dft", "energy_above_hull_meV_per_atom": 3}, "notes_on_the_results": {"notes": ["By their coarse meshes of k-points, the list's energies can be several meV off.", "The polarisation is averaged over about 0.1 eV, and is negative since it favours the minority spin.", "The magnetic order is undecided, since the lowest states are too close to rank with confidence. One of them has no moments, and the values are for another. DFT often gives a metal weak moments that the real one lacks, so this one's may not be real.", "No state is clearly lower than this one, of those found from seven collinear starts. The list's distances and energies, per In, are from rougher runs with fewer k-points, on the structure relaxed from parallel spins. With the two compared states relaxed and with the full k-points, the best other state lies 0.5 meV per In higher. One rougher run, whose opposed spins are slight within the atomic spheres, ended 0.9 meV per In below parallel spins, and isn't counted among the other states."]}}